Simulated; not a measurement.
{"property": "capture of carriers at a defect's level", "host": "SiGe, ordered as zinc blende (the real alloy is random)", "formula": "SiGe", "space_group": "F-43m", "defect": "B on a site of Ge next to a vacancy of Si", "symbol": "B_Ge–v_Si", "level": "(+1/0)", "series": ["Capture at the levels of B_Ge–v_Si in SiGe, ordered as zinc blende (the real alloy is random)", "Capture at the (+1/0) level of B_Ge in SiGe, ordered as zinc blende (the real alloy is random), alone and with a neighbouring defect", "Capture at the (+1/0) level of v_Si in SiGe, ordered as zinc blende (the real alloy is random), alone and with a neighbouring defect"], "method": "Every value is calculated by DFT, and not measured, in our plane-wave PAW DFT code. Each is under its method's name: the screened hybrid HSE06; DD-r²SCAN, which is r²SCAN with a share of 1/ε∞ = 0.081 of unscreened exact exchange; the middle-range hybrid HISS; or plain r²SCAN, whose gap is too narrow. The cell has 216 sites, on r²SCAN's lattice, with a shifted 2×2×2 k-mesh and smooth cutoffs centred on 360 eV (HSE06 and HISS) and 390 eV (DD-r²SCAN and r²SCAN). The defect's runs and the band edges take large frozen cores for Ge. Each charge's start came from a search of many sites, shapes and spins in r²SCAN and HSE06, on an earlier build. HSE06 relaxed those starts. To find two states that a downhill path joins, one charge's structure is then given the other charge and relaxed. Each method relaxed both states at those spins, and followed each along the line through the minima, with closed shells kept unpolarised. Lower electronic states were searched for at both minima's structures, and not at the other points. The points take a looser SCF tolerance than the default, which moved a test's energy by under 0.2 meV. Where the carrier leaves its orbital on the defect, the difference of the two curves is extended as a straight line. Levels have Kumagai and Oba's correction (Phys. Rev. B 89, 195205), and count from that method's own band edges. Cross-sections follow Alkauskas, Yan and Van de Walle (Phys. Rev. B 90, 075202), on each method's anharmonic curves. All take HSE06's electron–phonon coupling with the bands within 26 meV of the edge, uncorrected for the cell's charge, and a point charge's Sommerfeld factor at HSE06's harmonic mean mass. That analysis is by our own code. There is no spin–orbit coupling, dispersion term, vibrational entropy or narrowing of the gap by vibrations.", "lab_check": {"result": "This kind missed most of the marks that were set before it was compared with measurements. Only its levels passed. The figures are HSE06's, mostly for Si, Ge and GaN, and no gate oxide or silicon nitride was checked.", "levels": "Passed in HSE06 and DD-r²SCAN, and missed in the other two. 55 of 57 were found, and missed by 0.13 eV on average (10% of the gap), and by up to 0.67. DD-r²SCAN's missed by 0.13, HISS's by 0.18 and r²SCAN's by 0.28. Differences within a host missed by 0.14 eV, which is 90% of their mean size, though those over 0.2 eV had the right sign in 93% of pairs. The only three in oxides (Ga₂O₃ and ZnO) were all about 0.4 eV too shallow (34 to 71% of their depth). HSE06's gaps of GaN and AlN are 8% too narrow, and the other hybrids' 5 to 16% too wide. Oxides' gaps may be further off.", "relaxation_energies": "Missed. 20 were too large by 0.17 eV on average (53% of the measured mean), as an offset and not a factor, and the other hybrids' were larger still. In GaN about 0.07 eV of that comes from how the measured ones are defined. Changes within a host were good to 28%, and those over 0.1 eV had the right sign in 96% of pairs. Ten phonon energies were 37% too low, largely as they leave out the ions beyond the cell.", "light": "Missed. All 16 energies were too low, by 0.45 eV on average (17%; DD-r²SCAN's missed by 12% and HISS's by 11%) and by up to 1.3 in ZnO, though changes over 0.2 eV within a host all had the right sign. Ten widths in GaN were within 11% on average, but their order was unreliable.", "cross_sections": "Missed badly. 30 of 44 got a value. The 16 that release under three times their relaxation energy were off by a median factor of 10, and by up to 10⁵. The other 14 were off by a median factor of about 6,000, and by up to 10¹⁰ or more, nearly all too low, as were all 7 at attractive centres.", "barriers": "Missed. The cross-sections' own had a value for only 11, which missed by 0.02 eV on average, or as much as their size. Of the 16 classical barriers on the curves, 8 were under 0.1 eV, and the rest were 0.12 to 2.3 eV. So a high barrier or a small cross-section here doesn't show that the real capture is slow."}, "known_error": "A random sample, of 69 levels of 25 defects, was repeated in HSE06 in a cell about twice as large, at one k-point. In gaps over 2 eV the levels moved by 0.3% of the gap on average, the relaxation energies by 1.5% of their mean and the barriers by 5% of theirs. In narrower gaps those were 1.3%, 7% and 27%, the last mostly in a few cases. Cross-sections typically moved under twofold, but at worst by over 10⁵ (in Ge). By the later, fuller set of those repeats, about one in nine distances between the minima, and one in seven Huang–Rhys factors, moved by 10% or more. Searching 26 crossings in all coordinates changed their barriers by about 20% of their mean, and lowered 5 by over 0.1 eV. In a small cell, VASP's HSE06 repeated 172 sums of the two relaxation energies to 0.3% of their mean in the wider gaps, and to 0.5% in the narrower. In one more it ended in another electronic state, and was 55% higher. A barrier that rests on an extended curve is rough. Searching 61 defects again, with three times the random moves, found a lower state at 7 of their 183 stable charges (4%).", "definitions": "Q is the mass-weighted distance along the straight line from the higher charge's minimum (x = 0) to the lower's (x = 1). A charge's relaxation energy is its energy at the other's structure above its own minimum. Its phonon energy is from the cell's curvature along Q about that minimum, and its Huang–Rhys factor counts the phonons in its relaxation. A barrier on the curves is the least classical energy at which the two states meet, with the carrier at its band's edge. Tunnelling or a crossing off the line can make a real activation energy far lower, and a repulsive centre's field adds to it. Marcus's is (released − λ)²/4λ, for the mean relaxation energy λ, where the two are within twofold. A capture is inverted if it releases more than the final charge's relaxation energy. Light's energies are vertical ones, between the level and that band's edge. They're given where they lie in the gap and both charges keep the carrier on the defect, and don't show that it glows. A width is at half height, for a Gaussian. It takes one vibration along the line for all those in the cell, and so is narrower than they would give wherever soft and stiff ones both take part. A cross-section is for direct capture by many phonons alone, into one final structure, and is the coefficient over √(3kT/m), with the density-of-states mass. It leaves out capture through excited or hydrogen-like states, other vibrations, Auger capture and light, so a real one can be far larger. The carrier is taken to be in its band, though many oxides trap holes by themselves. A host's atom between the sites, with an empty site beside it, has sometimes just swung aside by about 1 Å, with its bonds whole. A small v is a vacancy.", "notes_with_values_in_HSE06_unless_they_name_another_method": ["Some of these results are doubtful; see the notes after them."], "band_gap_eV": {"HSE06": 1.09, "DD-r²SCAN": 1.1, "HISS": 1.35, "r²SCAN": 0.77}, "level_above_valence_band_eV": {"HSE06": 0.13, "DD-r²SCAN": 0.09, "HISS": 0.28, "r²SCAN": -0.03}, "distance_between_the_minima_u½Å": {"HSE06": 3.84, "DD-r²SCAN": 3.34, "HISS": 3.96, "r²SCAN": 2.58}, "longest_move_of_an_atom_Å": {"HSE06": 0.26, "DD-r²SCAN": 0.22, "HISS": 0.28, "r²SCAN": 0.17}, "states": [{"charge": 1, "net_spin_μB": 0, "structure_in_HSE06": "One B lies 0.57 Å from a 4-fold site of Ge, with 3 Si at 2.03 Å. A 4-fold site of Si is empty, 2.97 Å from the B.", "relaxation_energy_eV": {"HSE06": 0.13, "DD-r²SCAN": 0.11, "HISS": 0.17, "r²SCAN": 0.07}, "phonon_energy_meV": {"HSE06": 9, "DD-r²SCAN": 10, "HISS": 10, "r²SCAN": 10}, "Huang_Rhys_factor": {"HSE06": 14.0, "DD-r²SCAN": 11.0, "HISS": 17.0, "r²SCAN": 6.9}}, {"charge": 0, "net_spin_μB": 1, "structure_in_HSE06": "One B lies 0.57 Å from a 4-fold site of Ge, with 3 Si at 2.03 to 2.04 Å. A 4-fold site of Si is empty, 2.98 Å from the B.", "relaxation_is_a_rough_one_from_an_extended_curve_in": "r²SCAN", "relaxation_energy_eV": {"HSE06": 0.13, "DD-r²SCAN": 0.09, "r²SCAN": 0.07}, "phonon_energy_meV": {"HSE06": 9, "DD-r²SCAN": 10, "HISS": 10, "r²SCAN": 10}, "Huang_Rhys_factor": {"HSE06": 14.0, "DD-r²SCAN": 9.5, "HISS": 8.6, "r²SCAN": 7.2}}], "electron_capture": {"reaction": "B_Ge–v_Si(+1) + e⁻ → B_Ge–v_Si(0)", "centre": "attractive", "energy_released_eV": {"HSE06": 0.96, "DD-r²SCAN": 1.0, "HISS": 1.07, "r²SCAN": 0.8}, "barrier_rests_on_an_extended_curve_in": "HSE06, DD-r²SCAN, HISS and r²SCAN", "barrier_on_the_curves_eV": {"HSE06": 1.71, "DD-r²SCAN": 2.41, "HISS": 1.79, "r²SCAN": "over 2.5"}, "Marcus's_barrier_eV": {"HSE06": 1.32, "DD-r²SCAN": 2.03, "r²SCAN": 1.9}, "emitted_light_eV": {"HSE06": 0.83, "DD-r²SCAN": 0.91, "HISS": 0.99}, "absorbed_light_that_frees_the_carrier_eV": {"HSE06": 1.09, "HISS": 1.25}, "doubts_on_the_cross_section": "In HSE06 the capture releases over three times its relaxation energy, where one vibration gives far too little, and other routes usually take over. An attractive centre often captures much faster through its hydrogen-like states.", "direct_multiphonon_cross_section_at_300_K_cm²": {"HSE06": "under 1e-24", "DD-r²SCAN": "under 1e-24", "HISS": "under 1e-24", "r²SCAN": "under 1e-24"}, "in_HSE06": {"coupling_eV_per_u½Å": 0.0046, "coupling_taken_at": "B_Ge–v_Si(0)", "Sommerfeld_factor_at_300_K": 6.7}}, "hole_capture": {"reaction": "B_Ge–v_Si(0) + h⁺ → B_Ge–v_Si(+1)", "centre": "neutral", "energy_released_eV": {"HSE06": 0.13, "DD-r²SCAN": 0.09, "HISS": 0.28, "r²SCAN": -0.03}, "barrier_on_the_curves_eV": {"HSE06": 0.0, "DD-r²SCAN": 0.0, "HISS": 0.02, "r²SCAN": 0.03}, "Marcus's_barrier_eV": {"HSE06": 0.0, "DD-r²SCAN": 0.0, "r²SCAN": 0.03}, "emitted_light_eV": {"HISS": 0.1}, "absorbed_light_that_frees_the_carrier_eV": {"HSE06": 0.26, "DD-r²SCAN": 0.19, "HISS": 0.36}, "doubts_on_the_cross_section": "The coupling was taken at a minimum beyond the stretch over which the curves follow one orbital, so it may be another orbital's. The coupling is that of one of several orbitals of nearly the same energy, so the carrier's own may differ.", "direct_multiphonon_cross_section_at_300_K_cm²": {"HSE06": 2.6e-14, "DD-r²SCAN": 1.6e-14, "HISS": 2e-14}, "its_range_among_the_hybrids_in_decades": 0.2, "in_HSE06": {"coupling_eV_per_u½Å": 0.011, "coupling_taken_at": "B_Ge–v_Si(+1)", "Sommerfeld_factor_at_300_K": 1.0, "coefficient_at_300_K_cm³_per_s": 4.5e-07, "cross_section_cm²": {"150 K": 5.1e-14, "450 K": 1.8e-14}, "its_activation_energy_near_300_K_eV": -0.03}}, "agreement_between_methods": {"the_level_lies": {"in the gap's lower half": "HSE06, DD-r²SCAN and HISS", "outside the gap": "r²SCAN"}, "the_lower_barrier_on_the_curves_is": {"the hole's": "HSE06, DD-r²SCAN, HISS and r²SCAN"}, "the_electron's_capture_is": {"inverted": "HSE06, DD-r²SCAN, HISS and r²SCAN"}, "the_hole's_capture_is": {"inverted": "HSE06 and HISS", "not inverted": "DD-r²SCAN and r²SCAN"}, "range_of_λ_among_the_hybrids_as_percent_of_its_mean": 25}, "atoms_in_HSE06": {"orbital_that_takes_the_carrier": "By Löwdin's projections at x = 0.5 and one k-point, which can make like atoms differ, it has 36% on Ge1 (mostly p), 6% on Ge3 (mostly p) and 6% on Ge2 (mostly p), and 19% on the half of the atoms that is furthest from the defect.", "bonds_and_near_distances_that_change_most_Å_from_+1_to_0": ["Ge2–Ge3 3.747 → 3.239", "Ge3–B1 4.394 → 4.259", "Ge2–B1 4.393 → 4.258", "Ge2–Si6 2.420 → 2.493", "Si7–Ge3 2.420 → 2.492", "Si4–Ge4 2.442 → 2.414", "Si5–Ge5 2.442 → 2.414", "Si9–Ge3 2.390 → 2.413", "Ge2–Si8 2.390 → 2.413"], "shortest_distances_between_a_vacancy's_neighbours_Å": ["Ge–Ge 3.75 → 3.24 (3.92 in the perfect crystal)", "Ge–Ge 3.74 → 3.69 (3.92 in the perfect crystal)", "Ge–Ge 3.74 → 3.69 (3.92 in the perfect crystal)", "Ge–B 4.39 → 4.26 (3.92 in the perfect crystal)", "Ge–B 4.39 → 4.26 (3.92 in the perfect crystal)", "Ge–B 4.39 → 4.38 (3.92 in the perfect crystal)"], "columns": "atom | place at x = 0, in Å from the defect's middle | move to x = 1, in Å | moments at x = 0 and 1, in μB", "nearest_atoms": ["B1 | -0.86 0.86 0.86 | 0.00 0.00 0.00 | 0.00 0.00", "Si1 | -1.81 1.81 -0.67 | 0.01 -0.01 -0.01 | 0.00 0.00", "Si2 | 0.67 1.81 1.81 | 0.00 -0.01 0.00 | 0.00 0.00", "Si3 | -1.81 -0.67 1.81 | 0.01 0.00 0.00 | 0.00 0.00", "Ge1 | 2.23 -2.23 0.41 | 0.00 0.00 0.06 | 0.00 0.41", "Ge2 | 2.23 0.42 -2.23 | -0.21 -0.14 0.01 | 0.00 0.05", "Ge3 | -0.42 -2.23 -2.23 | 0.14 0.21 0.01 | 0.00 0.05", "Si4 | 0.83 -3.57 1.86 | 0.04 -0.03 0.04 | 0.00 0.05", "Si5 | 3.57 -0.83 1.86 | 0.03 -0.04 0.04 | 0.00 0.05", "Si6 | 3.57 1.86 -0.83 | -0.10 -0.10 -0.03 | 0.00 0.00", "Si7 | -1.86 -3.57 -0.83 | 0.10 0.10 -0.03 | 0.00 0.00", "Si8 | 3.64 -0.91 -3.64 | -0.04 0.01 0.01 | 0.00 0.00", "Si9 | 0.91 -3.64 -3.64 | -0.01 0.04 0.01 | 0.00 0.00", "Ge4 | 2.24 -4.98 3.27 | 0.01 -0.03 0.03 | 0.00 0.04", "Ge5 | 4.98 -2.24 3.27 | 0.03 -0.01 0.03 | 0.00 0.04"]}, "curves_in_HSE06": {"columns": "x | Q in u½Å | the cell's energy in eV above its own minimum, of B_Ge–v_Si(+1) | of B_Ge–v_Si(0). Brackets mark a point that the curve leaves out, as one charge's electrons are changing their state there or before it, and a dash one that wasn't obtained.", "points": ["-3.33 | -12.79 | 2.604 | –", "-2.52 | -9.70 | 1.415 | –", "-1.75 | -6.72 | 0.631 | –", "-0.98 | -3.75 | 0.178 | (0.368)", "0.00 | 0.00 | 0.000 | (0.129)", "0.25 | 0.96 | 0.009 | 0.085", "0.50 | 1.92 | 0.036 | 0.039", "0.75 | 2.88 | 0.077 | 0.010", "1.00 | 3.84 | 0.131 | 0.000", "1.95 | 7.49 | 0.498 | 0.199", "2.55 | 9.80 | (1.074) | 0.727", "2.95 | 11.35 | (1.875) | 1.509", "3.30 | 12.67 | (3.102) | 2.722"]}, "repeats": {"HSE06_in_64_sites_at_one_k_point": {"note": "An atom ended 0.5 Å from its start.", "level_above_valence_band_eV": -0.13, "distance_u½Å": 3.69, "relaxation_energies_eV": [0.22, 0.23], "barriers_eV": {"electron": "not found, as the level stops moving", "hole": 0.15}, "sum_of_that_cell's_own_two_relaxation_energies_at_those_structures_eV": {"HSE06 in our DFT code": 0.448, "HSE06 in VASP 6.6.1, at 600 eV": 0.448}}}, "host_crystal": {"primitive_cell_Å": ["2.7734 -2.7734 0.0000", "-2.7734 0.0000 -2.7734", "2.7734 2.7734 0.0000"], "supercell_matrix": [[3, 6, 3], [3, 0, 3], [3, 0, -3]], "nearest_image_Å": 16.6, "means_over_directions_in_HSE06": {"optical_permittivity": 12.37, "static_permittivity": 12.4}, "masses_of_one_band_and_valley_in_HSE06": {"electron": {"density_of_states": 0.33, "harmonic_mean": 0.26}, "hole": {"density_of_states": 0.46, "harmonic_mean": 0.16}}}, "notes_on_the_results": {"notes_with_values_in_HSE06_unless_they_name_another_method": ["In HSE06, DD-r²SCAN and HISS the carrier changes its orbital on the defect between the minima. The curves keep to one orbital, so barriers beyond that change are less sure.", "In r²SCAN the level lies outside the gap, so one of the two charges would give up its carrier to a band.", "In r²SCAN part of the carrier's orbital lies far from the defect's middle, so its values may depend on the cell's size."]}, "run_times": ["HSE06 relaxation and search for lower electronic states in our DFT code, 3 runs (215 atoms): 30 to 45 s each on one H200.", "HSE06 in our DFT code: both charges' relaxations, the points of both curves, and the searches for lower electronic states (215 atoms): 342 s on one H100.", "HSE06 relaxation of the perfect supercell, and band edges in the primitive cell, in our DFT code, 2 runs (64 to 216 atoms): 15 to 20 s each on one H200.", "HSE06 electron–phonon couplings with the band edges in our DFT code (215 atoms): 279 s on one H200.", "DD-r²SCAN in our DFT code: both charges' relaxations, the points of both curves, and the searches for lower electronic states (215 atoms): 489 s on one H200.", "DD-r²SCAN relaxation of the perfect supercell, and band edges in the primitive cell, in our DFT code (216 atoms): 28 s on one H200.", "HISS in our DFT code: both charges' relaxations, the points of both curves, and the searches for lower electronic states (215 atoms): 371 s on one H200.", "HISS relaxation of the perfect supercell, and band edges in the primitive cell, in our DFT code (216 atoms): 24 s on one H200.", "r²SCAN in our DFT code: both charges' relaxations, the points of both curves, and the searches for lower electronic states (215 atoms): 2,313 s on 32 vCPUs (AMD EPYC).", "r²SCAN relaxation of the perfect supercell, and band edges in the primitive cell, in our DFT code (216 atoms): 45 s on 32 vCPUs (AMD EPYC).", "HSE06 in our DFT code: both charges' relaxations, the points of both curves, and the searches for lower electronic states (63 atoms): 66 s on one H200."]}